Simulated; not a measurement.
{"formula": "IrF4", "space_group": "Fdd2", "property": "piezoelectric response", "method": {"name": "r²SCAN, from the Berry phases and stresses of strained cells, the Born charges and the vibrations at Γ, at 0 K, with those charges from Berry phases, and with the electronic permittivity in HSE06, in its magnetic order", "program": "dft", "known_error": "In our tests of r²SCAN on three crystals like wurtzite, d₃₃ was 2 to 20% from the measured one, and a soft crystal's coefficients, or those whose electrons' and atoms' parts largely cancel, can be much further off; none of those tests was on a magnet."}, "notes": ["Perturbation theory here doesn't take r²SCAN with spin, so the electronic permittivity, on which k² and g rest in part, is HSE06's. In our tests HSE06's electronic permittivity was 5% below the measured one in MnO, and 7 to 25% below PBEsol+U's in four oxides.", "The coefficients are the independent ones of one domain, in Voigt's notation, with x along a and y in the plane of a and b. e is for a held strain, and d for a free crystal.", "The remaining notes are on the crystal's structure and ground state.", "The ground state's two gaps alone don't show whether spin–orbit coupling has inverted the bands.", "With spin–orbit coupling a gap in r²SCAN is usually too narrow, unless the bands are inverted, so it needn't be nearer the real one than the gap without.", "The magnetic orders were compared without spin–orbit coupling, which is strong on Ir, and can change which is lowest.", "r²SCAN can choose the wrong magnetic order, or give one to a crystal that really has none."], "caution": "Some of these results are doubtful; see the notes after them.", "structure": {"cell": {"a": 9.235, "b": 9.684, "c": 5.727}, "sites": [["Ir", "8a", 0, 0, 0], ["F", "16b", 0.1246, 0.1688, 0.9963], ["F", "16b", 0.1232, 0.4196, 0.7175]], "relaxed_in": "r²SCAN", "starting_structure": "a calculated one from the Materials Project"}, "values": {"largest_longitudinal_e_C_per_m2": 0.34, "largest_longitudinal_d_pC_per_N": 10.4, "largest_shear_d_pC_per_N": 8.5, "size_of_hydrostatic_d_pC_per_N": 9.5, "largest_longitudinal_g_mV_m_per_N": 297, "largest_thickness_coupling_k2_percent": 9.4, "largest_shear_thickness_coupling_k2_percent": 3.3, "largest_clamped_film_e31f_C_per_m2": 0.12, "largest_harvesting_figure_GPa": 0.4, "e_C_per_m2": {"e15": 0.0, "e24": 0.08, "e31": 0.19, "e32": 0.25, "e33": 0.34}, "d_pC_per_N": {"d15": -0.3, "d24": 4.1, "d31": -0.7, "d32": -0.2, "d33": 10.4}, "elastic_constants_GPa": {"C11": 88.7, "C12": 63.2, "C13": 25.5, "C22": 96.4, "C23": 30.0, "C33": 34.9, "C44": 19.4, "C55": 10.9, "C66": 43.0}}, "ground_state": {"method": "r²SCAN", "program": "dft", "energy_above_hull_meV_per_atom": 0, "magnetic_order": "ferromagnetic"}, "notes_on_the_results": {"notes": ["The longitudinal e is largest in size along c, at +0.34 C/m². Of that, +0.16 comes from the electrons with the atoms held, and +0.18 from the atoms' shifts, to which the vibration at 683 cm⁻¹ (92% F, by kinetic energy) gives +0.47.", "A plate's most nearly longitudinal thickness vibration has a coupling k² of up to 9.4%, with the plate's normal along c. Along it, the static permittivity with the cell held is 3.6, and the stiffness against stretching is 35 GPa. A shear thickness vibration's k² is up to 3.3%, with the normal along (x, y, z) = (0.37, 0.35, 0.86). Its motion is along (x, y, z) = (−0.42, −0.43, 0.80), with an e of 0.14 C/m² in size and a stiffness at zero field of 16.4 GPa. The static permittivity along that normal is 3.9.", "In a film that its substrate holds in the plane, the transverse coefficient e₃₁,f, which is the charge on its faces for a stretch in the plane, is up to 0.12 C/m² in size, with the film's normal along (x, y, z) = (0.79, 0.00, 0.62). With that normal, e₃₁,f is +0.12 C/m² for a stretch along (x, y, z) = (−0.62, 0.00, 0.79), against +0.05 for one across that. Of the +0.12, +0.04 comes from the electrons with the atoms held, and +0.08 from the atoms' shifts, to which the vibration at 512 cm⁻¹ (91% F, by kinetic energy) gives +0.35. The harvesting figure e₃₁,f²/ε is up to 0.4 GPa, with the normal along (x, y, z) = (0.77, 0.00, 0.63), where the film's relative permittivity is 4.4.", "In size, the largest longitudinal d is 10.4 pC/N, along c. The largest voltage coefficient g of a plate with electrodes on its faces, which is d over the free crystal's permittivity, both along its normal, is 297 mV m/N, along c. The largest shear coefficient of any cut is 8.5 pC/N in size, with the field along (x, y, z) = (0.57, 0.00, 0.82), and the shear in a plane that contains the field. The hydrostatic coefficient, which is the polarisation that an equal pressure on all sides gives, is 9.5 pC/N in size. For a field along the polar axis, in whichever sense gives the larger result, the least of the three principal strain coefficients is −0.7 pC/N. That is no further from zero than its error of 0.8 pC/N, so its sign isn't settled.", "Spin–orbit coupling may invert the bands, and these values, which leave it out, could then be far off.", "For comparison, the crystal was relaxed again and calculated wholly in PBEsol, with a U of 2.5 eV on Ir. Its volume there is 2.7% larger. That gives a largest longitudinal e of 0.28 C/m² and d of 10.2 pC/N. That relaxation, and any run in PBEsol with phonons or Berry phases, count in this record's times, but not in its values.", "The remaining notes are on the crystal's structure and ground state.", "Without a U, the gap in r²SCAN of a compound with moments on an open d shell can be several times too narrow."]}, "run_times": {"this_property": ["r²SCAN finite-difference Γ-point phonons with their ground state (10 atoms, 7×7×7 k-mesh, spin-polarised): 4.0 min on 16 vCPUs (AMD EPYC).", "r²SCAN single point with Berry-phase polarisation (10 atoms, 7×7×7 k-mesh, spin-polarised): 54 s on 4 vCPUs (AMD EPYC).", "r²SCAN single point with Berry-phase polarisation, 22 runs (10 atoms, spin-polarised): from 39 s (7×7×7 k-mesh) to 74 s (9×9×9 k-mesh) on 16 vCPUs (AMD EPYC), summing to 19 min.", "HSE06 single point (10 atoms, 4×4×4 k-mesh, spin-polarised): 40 s on 16 vCPUs (AMD EPYC).", "HSE06 DFPT permittivity and Born charges with their ground state (10 atoms, 4×4×4 k-mesh, spin-polarised): 8.4 min on 32 vCPUs (AMD EPYC).", "PBEsol+U single point, 6 runs (10 atoms, spin-polarised): from 5 s (45 k-points, light settings) to 22 s (360 k-points) on 4 vCPUs (AMD EPYC), summing to 63 s.", "PBEsol+U search for the lowest filling of the orbitals, 2 runs (10 atoms, 3×3×3 k-mesh, spin-polarised, light settings): 3 to 19 s each on 4 vCPUs (AMD EPYC).", "PBEsol+U relaxation (10 atoms, 189 k-points, spin-polarised, 6 steps): 12 s on 16 vCPUs (AMD EPYC).", "PBEsol+U single point with band energies (10 atoms, 288 k-points, bands at 162 k-points, spin-polarised): 14 s on 16 vCPUs (AMD EPYC).", "PBEsol+U single point with band energies, 2 runs (10 atoms, 288 k-points, spin-polarised): 16 s (bands at 15 k-points) and 18 s (bands at 19 k-points) on 4 vCPUs (AMD EPYC).", "PBEsol+U DFPT Γ-point phonons, permittivity and Born charges with their ground state (10 atoms, 192 k-points, 384-point k-mesh for the field's response in a reduced basis, spin-polarised): 6.5 min on 16 vCPUs (AMD EPYC).", "PBEsol+U single point with Berry-phase polarisation, 7 runs (10 atoms, 9×9×9 k-mesh, spin-polarised): 34 to 61 s each on 16 vCPUs, summing to 5.9 min.", "Together these used 14 vCPU-hours."]}}